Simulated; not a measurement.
{"formula": "MgZn2S3", "space_group": "Imm2", "property": "Seebeck coefficient against doping and temperature", "of": {"carriers": "electrons"}, "method": {"name": "Boltzmann equation at a constant relaxation time, on HSE06's bands with spin–orbit coupling, as our own script fitted them to its levels and r²SCAN's", "program": "The DFT code and BoltzTraP2 26.3.1"}, "notes": ["BoltzTraP2 interpolated the bands from 276 k-points that symmetry leaves distinct, and misses further points near the edges by about 1 meV.", "Each mass is that of one parabolic band with as many electrons and the same conductivity or Seebeck coefficient.", "The values without an axis are for grains of all orientations side by side.", "While one sign of carrier conducts, the coefficient depends on how the relaxation time changes with energy, and not on its length. The second set of values has scattering in proportion to the density of states, which in doped crystals missed measurements by more, nearly always falling short, and sometimes had the wrong sign.", "The highest power factor is sought among the dopings of 10¹⁷ to 10²¹ per cm³ that give the coefficient the carriers' own sign, and leave the Fermi level within 0.5 eV of the gap.", "Doping only moves the Fermi level in the static crystal's bands, which is crude at 10²¹ per cm³. Phonon drag and polarons are left out, and whether the crystal can be so doped or so heated isn't calculated.", "The remaining notes are on the crystal's structure and ground state.", "The gap in r²SCAN is typically 20 to 30% too narrow, by our tests."], "caution": "Some of these results are doubtful; see the notes after them.", "structure": {"cell": {"a": 3.869, "b": 11.63, "c": 5.489}, "sites": [["Mg", "2a", 0, 0, 0], ["Zn", "4d", 0, 0.3315, 0.001], ["S", "2b", 0, 0.5, 0.2335], ["S", "4d", 0, 0.1716, 0.2585]], "relaxed_in": "r²SCAN", "starting_structure": "a calculated one from the Alexandria database"}, "values": {"net_doping_per_cm3": [1e+18, 1e+19, 1e+20, 1e+21], "seebeck_coefficient_microvolt_per_K": {"300 K": [-302, -127, -33, null], "600 K": [-392, -203, -66, null], "900 K": [-447, -254, -97, null]}, "seebeck_coefficient_with_scattering_by_density_of_states_microvolt_per_K": {"300 K": [-254, -91, -16, null], "600 K": [-341, -156, -34, null], "900 K": [-392, -202, -52, null]}, "seebeck_coefficient_by_axis_microvolt_per_K": {"a": {"300 K": [-302, -127, -34, null], "600 K": [-393, -204, -66, null], "900 K": [-448, -254, -97, null]}, "b": {"300 K": [-302, -127, -33, null], "600 K": [-392, -203, -65, null], "900 K": [-446, -253, -95, null]}, "c": {"300 K": [-302, -127, -33, null], "600 K": [-392, -203, -66, null], "900 K": [-447, -254, -97, null]}}, "conductivity_over_relaxation_time_1e18_per_ohm_m_s": {"300 K": [0.12, 1.2, 10, null], "600 K": [0.12, 1.1, 10, null], "900 K": [0.11, 1.1, 9.8, null]}, "conductivity_over_relaxation_time_by_axis_1e18_per_ohm_m_s": {"a": {"300 K": [0.13, 1.3, 11, null], "600 K": [0.12, 1.2, 11, null], "900 K": [0.12, 1.2, 10, null]}, "b": {"300 K": [0.12, 1.1, 9.6, null], "600 K": [0.11, 1.1, 9.5, null], "900 K": [0.11, 1.0, 9.2, null]}, "c": {"300 K": [0.12, 1.2, 10, null], "600 K": [0.12, 1.1, 10, null], "900 K": [0.11, 1.1, 9.7, null]}}, "fermi_level_above_the_conduction_band_bottom_eV": {"300 K": [-0.02, 0.06, 0.32, null], "600 K": [-0.1, 0.03, 0.31, null], "900 K": [-0.21, -0.01, 0.29, null]}, "conductivity_mass_in_electron_masses": {"300 K": [0.23, 0.24, 0.28, null], "600 K": [0.24, 0.25, 0.28, null], "900 K": [0.25, 0.26, 0.29, null]}, "seebeck_mass_in_electron_masses": {"300 K": [0.22, 0.23, 0.24, null], "600 K": [0.23, 0.23, 0.24, null], "900 K": [0.23, 0.23, 0.25, null]}, "highest_power_factor_over_relaxation_time_1e10_W_per_m_K2_s": {"300 K": 1.9, "600 K": 5.3, "900 K": 9.6}, "doping_at_that_power_factor_per_cm3": {"300 K": 1e+19, "600 K": 3e+19, "900 K": 5e+19}, "seebeck_coefficient_at_that_power_factor_microvolt_per_K": {"300 K": -130, "600 K": -135, "900 K": -136}, "gap_of_these_bands_eV": 3.67}, "ground_state": {"method": "r²SCAN", "program": "dft", "energy_above_hull_meV_per_atom": 21, "magnetic_order": "none"}, "notes_on_the_results": {"notes": ["The bands are r²SCAN's, corrected by a fit to HSE06's own levels at 63 k-points. Near the edges the fit misses a point that is left out of it by about 2 meV, on average.", "The bands have a gap of 3.67 eV, against a gap of 3.08 eV in r²SCAN with spin–orbit coupling.", "Within 0.3 eV of their bottom, the conduction bands have minima at Γ (one valley).", "A null Seebeck coefficient at one doping is where the Fermi level would lie over 0.5 eV beyond the gap, which wasn't calculated."], "on_the_method": {"known_error": "In our only tests with gaps over 1 eV in r²SCAN, on three oxides and TiCoSb, whose gaps reach 2.2 eV, it fell short of all 14 measured coefficients, typically by a third."}}, "run_times": {"this_property": ["r²SCAN+SOC single point with band energies, 3 runs (6 atoms, 72 k-points): from 13 s (bands at 76 k-points) to 18 s (bands at 65 k-points) on 16 vCPUs (AMD EPYC), summing to 47 s.", "r²SCAN+SOC single point with band energies, 2 runs (6 atoms, 72 k-points): 21 s (bands at 15 k-points) and 23 s (bands at 24 k-points) on 4 vCPUs (AMD EPYC).", "Gaussian-process model of a hybrid's correction to the bands, 3 runs: 1 to 2 s each on 4 vCPUs (AMD EPYC), summing to 5 s.", "HSE06+SOC single point with band energies, 2 runs (6 atoms, 48 k-points, light settings): 78 s (bands at 20 k-points) and 81 s (bands at 28 k-points) on 16 vCPUs (AMD EPYC).", "BoltzTraP2, band interpolation and Boltzmann transport (6 atoms, 10 bands, 276 irreducible k-points): 5 s on 4 vCPUs (AMD EPYC).", "BoltzTraP2, band interpolation and search for valleys (6 atoms, 10 bands, 276 irreducible k-points): 3 s on 4 vCPUs (AMD EPYC).", "Together these used 59 vCPU-minutes."]}}